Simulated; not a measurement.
{"material": "amorphous Al₅₉Y₃₅Si₆ oxide", "family": "silicate, aluminate and oxynitride glasses", "design": {"Al": 59, "Mg": 0, "Sr": 0, "La": 0, "Y": 35, "Sc": 0, "Ta": 0, "Ti": 0, "nitrogen": 0}, "nominal_atomic_percent": {"Al": 23.32, "Y": 13.83, "Si": 2.37, "O": 60.47}, "method": "A learned potential (a NEP fitted to r²SCAN) cooled 16 melts of about 401 atoms from 3330 K at 7 K/ps in LAMMPS. Anions were kept from pairing in the melts, and any percentage of N in the name is of the anions. The densities and neighbours are the potential's, at 300 K, over the 16 that stayed amorphous. The mean coordination counts the anions around a cation, which lie within 2.4 Å of Al, 2.1 Å of Si and 3 Å of Y. The neighbours are counted in the same way. The rest are means over small cells, which the potential quenched faster. r²SCAN in the DFT code relaxed the atoms without spin, in a cell whose volume the potential had set, and HSE06 was run on the result. A gap lies between a cell's highest filled and lowest empty levels at Γ, so tail and defect states count. The formation energy is from the elements' crystals and O₂ and N₂ molecules, with no correction. The quench is many orders of magnitude faster than any real melt's, and the glass has no hydrogen or pores, so a deposited film may be denser or lighter. This composition may crystallise or unmix when it is really melted.", "check_against_measurements": {"summary": "This method's density was compared with 56 measurements on bulk silicate, aluminate and oxynitride glasses, of which 23 were new after the potential's last refit. It was 4% low on average and 11% low at worst, in the only glass with Ta, and a change between two glasses was off by 3.7% (root mean square). Only one glass had Ti, and every one with nitrogen also had Mg, Sr, Sc, Y or La. The number density is the same quantity over the known mean mass, so it has the same errors. No deposited film was compared, and nor was any gap, formation energy or coordination number.", "properties": {"density": {"bar": "met", "least_change_taken_as_resolved": "8%"}, "number density": {"bar": "met", "least_change_taken_as_resolved": "8%"}}}, "density_g_per_cm3": {"mean": 3.784, "standard_error": 0.014}, "atoms_per_nm3": {"mean": 78.748, "standard_error": 0.288}, "mean_coordination": {"mean": 5.1, "standard_error": 0.016}, "formation_energy_ev_per_atom": {"mean": -3.359, "standard_error": 0.003}, "r2scan_gap_ev": {"mean": 4.228, "standard_error": 0.053}, "hse06_gap_ev": {"mean": 5.257, "standard_error": 0.052}, "each_glass_density_g_per_cm3": [3.699, 3.745, 3.823, 3.795, 3.784, 3.765, 3.81, 3.801, 3.788, 3.876, 3.814, 3.733, 3.764, 3.666, 3.859, 3.822], "neighbours": {"Al": {"O": {"number": 4.299, "distance_angstrom": 1.807}}, "Si": {"O": {"number": 4.013, "distance_angstrom": 1.638}}, "Y": {"O": {"number": 6.636, "distance_angstrom": 2.376}}}, "small_cells": {"asked": 6, "relaxed": 6, "with_hse06": 6, "whose_relaxation_ended_early": 0, "with_crystalline_order": 0}, "run_times": ["a learned potential's quench at 7 K/ps in LAMMPS, 4 melts to a run, 4 runs (400 to 402 atoms): 2,467 to 4,592 s each on 4 vCPUs (AMD EPYC, Intel Xeon).", "a learned potential's quench of 6 small cells in LAMMPS (81 atoms): 138 s on 4 vCPUs (AMD EPYC).", "r²SCAN relaxation, 6 runs (81 atoms): 33 to 120 s each on 16 vCPUs (AMD EPYC, Intel Xeon).", "r²SCAN single point, 6 runs (81 atoms): 5 to 11 s each on 16 vCPUs (AMD EPYC).", "HSE06 single point, 6 runs (81 atoms): 11 to 36 s each on 16 vCPUs (AMD EPYC, Intel Xeon)."]}